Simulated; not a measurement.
{"property": "adsorption energy", "adsorbate": "F", "adsorbate_name": "fluorine atom", "adsorbate_formula": "F", "surface": "a free monolayer of MoS₂", "series": ["Adsorption of single atoms on a free monolayer of MoS₂, changing the element", "Adsorption of the radicals CH3, NH2, OH and F on a free monolayer of MoS₂, changing the element", "Adsorption of F on layered materials, changing the material"], "definition": "The energy of the slab with one adsorbate, less those of the relaxed clean slab and the free adsorbate, so that a negative one means binding. It has no zero-point, thermal or spin–orbit term.", "method": "Plane-wave PAW DFT, with a dipole correction and Gaussian smearing of 0.01 eV, extrapolated to none. r²SCAN+rVV10 relaxed the slabs at a cutoff of 570 eV with a shifted 2×2 mesh. rev-vdW-DF2, RPBE-D3, HSE06-D3 and ωB97M-V are self-consistent single points on those structures, at 510 eV (570 for ωB97M-V). D3 is the dftd3 library's, with zero damping for RPBE and Becke–Johnson damping for HSE06. The free adsorbate is in a box, at Γ. The DFT code's cutoffs are the middle of a smooth edge, and its single points have its search for lower electronic states. Its runs with the adsorbate are spin-polarised, with the total moment held.", "slab": "The sheet has the bulk crystal's lattice, and one atom is held so that it can't drift. Its cell has 32 S and 16 Mo, and one adsorbate on one side, which is 0.72 per nm².", "search": "The learned potential PET-MAD with D3 and another learned potential proposed poses from 128 starts and 20 further moves. DFT took a few steps in 3 trials, and went on to relax 1. The search didn't look for reactions with the surface or for sites beneath it, which may lie lower. Starts were put in contact, so a barrier may lie between the gas and a structure here.", "known_errors": "Against 9 measured energies of hydrocarbons, N₂ and CO on graphite or graphene, r²SCAN+rVV10 passed our check. It missed them by 0.01 eV on average (3% of their mean), and changes between like cases by 0.02 eV (7%). The other methods' errors in the energies were 6% in rev-vdW-DF2 and 6% in RPBE-D3. None of those adsorbates had F, so this case counts as unchecked. In 76 adsorptions of molecules on silicon and, less often, its oxide and nitride, mostly weak ones, the mean differences from our values corrected to CCSD(T) were 8% (0.05 eV) for r²SCAN+rVV10, 10% for rev-vdW-DF2, 12% for ωB97M-V, 15% for RPBE-D3 and 17% for HSE06-D3. In 70 random cases, two searches that were at least as thorough as this one differed by over 0.05 eV in five (by up to 1.2 eV, or about 50%), and in a sixth only one of them found a minimum with the molecule whole. So a lower structure is missed in a few per cent or more. In 25 cases, 1.3 to 2 times the area moved the energy by 0.02 eV on average (1%), and 0.19 at most. In 27 cases on nine crystalline faces, a slab half as thick again moved it by 0.01 eV on average (1%) and 0.08 at most, but on rutile TiO₂(110) the thickness moved it by up to 0.3 eV (12%).", "adsorption_energy_eV": {"r²SCAN+rVV10": -1.39, "rev-vdW-DF2": -1.72, "RPBE-D3": -1.44, "HSE06-D3": -1.13, "ωB97M-V": -1.0}, "the_same_from_half_of_F2_eV": {"r²SCAN+rVV10": -0.53, "rev-vdW-DF2": -0.54, "RPBE-D3": -0.46, "HSE06-D3": -0.36, "ωB97M-V": -0.18}, "in_r²SCAN+rVV10": {"geometry": {"about": "A bond here is a distance within 0.4 Å of the sum of two covalent radii, or 0.3 Å with H.", "binding": "It is bonded to 1 S of the surface.", "bonds_to_the_surface": {"adsorbate F to surface S (which had bonds to 3 Mo)": {"ang": [1.82], "bond_index_ICOBI": [0.46]}}, "height_of_its_lowest_F_over_the_outermost_S_ang": 1.66, "largest_move_in_the_slab_but_for_H_ang": {"S": 0.04}, "shortest_distance_to_its_periodic_images_ang": 12.69}, "parts_of_the_energy_eV": {"straining_the_slab": 0.02, "joining_the_two_in_those_shapes": -1.41}, "rVV10's_term_within_the_whole_eV": -0.07, "bader_charges_e": {"net_on_the_adsorbate's_atoms": -0.53, "at_its_closest_bonds_before_and_after": {"surface S (which had bonds to 3 Mo)": [-0.66, -0.21]}}, "shift_of_the_vacuum_level_on_adsorption_eV": 0.27, "moments_muB": {"free_adsorbate": 1.0, "clean_slab": 0.0, "slab_with_the_adsorbate": 1.0, "of_which_on_the_adsorbate_by_hirshfeld": 0.27, "largest_on_an_atom_of_the_slab": {"S": 0.28}}, "vibrations": {"about": "Harmonic and unscaled. The slab is fixed but for atoms bonded to the adsorbate (unless 6.5 or more times as heavy as their partner), so some modes are partly the slab's. The zero-point change is with all of it fixed. The adsorbed list has only modes with over 12% of their kinetic energy on the adsorbate. Modes against the surface are rough, and those under 100 cm⁻¹ aren't listed.", "adsorbed_per_cm": [403], "change_of_zero_point_energy_on_adsorption_eV": 0.03}, "structure": {"about": "In Å, from the slab's nearest atom, with z along the outward normal.", "cell_ang": [[12.693, 0.0, 0.0], [-6.346, 10.992, 0.0], [0.0, 0.0, 20.0]], "adsorbate": ["F 0.00 0.69 1.69"], "nearest_atoms_of_the_slab": ["S 0.00 0.00 0.00", "S -1.59 2.73 0.02", "S 1.59 2.73 0.02", "Mo -1.59 0.89 -1.52", "Mo 1.58 0.89 -1.52", "S -3.18 -0.03 0.03", "S 3.18 -0.03 0.03", "Mo 0.00 -1.87 -1.54", "S -1.59 -2.79 0.02", "S 1.59 -2.79 0.02"]}}, "orbital_levels_from_the_vacuum_eV": {"about": "A thin slab's edges differ from a thick crystal's, and may be those of either face. An empty level within 1.2 eV of the vacuum is left out.", "r²SCAN+rVV10": {"clean_slab_over_the_whole_zone": {"highest_filled": -6.16, "lowest_empty": -4.4}, "free_adsorbate": {"highest_filled": -10.74, "lowest_empty": -8.07}, "clean_slab_on_the_mesh": {"highest_filled": -6.19, "lowest_empty": -4.34}, "with_the_adsorbate_on_the_mesh": {"highest_filled": -6.04, "lowest_empty": -5.26, "shares_of_those_on_the_adsorbate": [0.17, 0.19]}}, "HSE06": {"clean_slab_over_the_whole_zone": {"highest_filled": -6.38, "lowest_empty": -4.23}, "free_adsorbate": {"highest_filled": -12.13, "lowest_empty": -7.11}, "clean_slab_on_the_mesh": {"highest_filled": -6.44, "lowest_empty": -4.16}, "with_the_adsorbate_on_the_mesh": {"highest_filled": -6.38, "lowest_empty": -4.97, "shares_of_those_on_the_adsorbate": [0.14, 0.18]}}}, "runs_below": "They are those on the slab with its adsorbate, and any that ran out of memory. The references' had like inputs, and are left out with their warnings. The first steps were stopped after six on purpose, which the DFT code can call a failure.", "run_times": ["relaxations with a learned potential, and not DFT, 2 runs (49 atoms): 1 to 5 s each on one shared H100.", "anneals by molecular dynamics, and relaxations with a learned potential, and not DFT (49 atoms): 20 s on one shared H100.", "search for poses with the learned potential PET-MAD-S 1.6.0 and D3 (49 atoms): 118 s on 16 vCPUs (AMD EPYC).", "r²SCAN+rVV10 first steps from several poses in the DFT code (49 atoms): 348 s on 8 vCPUs (AMD EPYC).", "r²SCAN+rVV10 relaxation (49 atoms): 90 s on 8 vCPUs (AMD EPYC).", "r²SCAN+rVV10 forces at displaced structures, for vibrations, in the DFT code (49 atoms): 641 s on 8 vCPUs (AMD EPYC).", "r²SCAN+rVV10 single point (49 atoms): 416 s on 8 vCPUs (AMD EPYC).", "rev-vdW-DF2 and RPBE single points (49 atoms): 344 s on 8 vCPUs (AMD EPYC).", "HSE06 single point (49 atoms): 40 s on one H200.", "ωB97M-V single point (49 atoms): 97 s on one H200."]}